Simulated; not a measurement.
{"formula": "Ba2Ag4Ga3Ge", "space_group": "P-4m2", "property": "optical response and colour of a metal", "method": {"name": "r²SCAN", "program": "dft", "known_error": "In our tests on 21 metals, its reflectance near 633 nm missed the measured one by 4 percentage points in the median, but by 19 to 28 in copper, TiN and AuAl₂, and in an earlier test by 38 in VN."}, "notes": ["The spectrum is that of independent particles, without local fields or spin–orbit coupling. The free electrons' damping isn't calculated, but taken as 0.1 eV. The transitions between bands are smeared by 0.1 eV, and their lifetimes, which would smooth peaks and dips, are left out.", "A reflectance is a flat surface's at normal incidence, and the colour is that of its mirror reflection in daylight. They and ε are means over polarisations. The film is free-standing and has that mean ε, and the sunlight is AM1.5G. The sphere is far smaller than the wavelength, and a value for a range is a mean over photon energy.", "r²SCAN puts the filled d bands of Ag too high, so any transitions from them begin too low, in a true metal by some tenths of an eV.", "The lowest plasmon is taken as the first energy at which ε₁ rises through zero with an ε₂ under 2, or under 5 if that zero is sharp. The strongest peak of energy loss can lie far higher. Over 8 eV ε₁ often grazes zero, so the plasmon can be many eV wide, and another zero could have counted. Its energy hasn't been tested against measurement."], "structure": {"cell": {"a": 4.722, "c": 10.532}, "sites": [["Ba", "2g", 0, 0.5, 0.2565], ["Ag", "1a", 0, 0, 0], ["Ag", "1b", 0.5, 0.5, 0], ["Ag", "2g", 0, 0.5, 0.6283], ["Ga", "1c", 0.5, 0.5, 0.5], ["Ga", "2g", 0, 0.5, 0.8847], ["Ge", "1d", 0, 0, 0.5]], "relaxed_in": "r²SCAN", "starting_structure": "a calculated one from the Alexandria database"}, "values": {"unscreened_plasma_energy_of_free_electrons_eV": 3.89, "least_unscreened_plasma_energy_over_polarisations_eV": 2.57, "polarisation_of_plasmon_and_onset": "across c", "lowest_plasmon_eV": 10.58, "interband_onset_eV": null, "reflectance_percent": {"450 nm": 61, "550 nm": 65, "633 nm": 67, "650 nm": 67}, "permittivity_at_633_nm": {"ε1": -11, "ε2": 17}, "interband_ε2": {"0.5 eV": 72, "0.75 eV": 51, "1 eV": 36, "1.25 eV": 28, "1.5 eV": 26, "2 eV": 16, "3 eV": 5.3, "5 eV": 5.4}, "plasmonic_quality_−ε1/ε2_at_633_nm": 0.64, "colour_CIELAB": {"L*": 85, "a*": -1, "b*": 4, "C*": 4}, "sunlight_absorbed_by_an_opaque_piece_percent": 34, "daylight_through_a_10_nm_film_percent": 29, "width_of_hyperbolic_range_eV": 0.0, "absorption_of_a_small_sphere_in_water_um2_per_um3": {"400 to 700 nm": 28, "700 to 1350 nm": 4.6}, "mean_interband_ε2_from_800_to_2500_nm": 40}, "ground_state": {"method": "r²SCAN", "program": "dft", "energy_above_hull_meV_per_atom": 91, "magnetic_order": "none"}, "notes_on_the_results": {"notes": ["The free electrons' plasma energy is 3.89 eV (4.4 across c and 2.6 along c). The plasmon is given for light polarised across c, where the crystal conducts best. With the transitions between bands, the lowest plasmon lies at 10.58 eV, where that polarisation's ε₁ rises through zero and ε₂, with the free electrons' part, is 1.1.", "For light polarised across c, the ε₂ of the transitions between bands is already over 1 at 0.3 eV, the lowest energy that is looked at, so no onset is given. A clear window, in which it stays under 1 just above the plasmon, is looked for only where the plasmon lies under 5 eV.", "At 633 nm, depending on the polarisation, it reflects 67% across c and 65% along c, a contrast of 2 points.", "The absorption of a small sphere of it in water has no strong, clear peak between 0.5 and 5 eV, but rises to 74 μm² per μm³ by 5 eV. The sphere's plasmon needs ε₁ near −3.5 and a small ε₂.", "From 3.23 eV to 4.44 eV, ε₁ is negative for one polarisation and positive for another, and that is the widest of several such stretches. But to count as hyperbolic it has to be larger in size than ε₂ in both, and no such range is 0.05 eV wide. Within that stretch it comes nearest at 3.96 eV, where ε is −2.2 + 5.1i across c and 2.3 + 6.5i along c."]}, "run_times": {"this_property": ["r²SCAN single point with independent-particle optics (10 atoms, 256 k-points, 128-point k-mesh for the optics, 154 bands, k·p interpolation between the k-points): 89 s on 4 vCPUs (AMD EPYC)."]}}